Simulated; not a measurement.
{"step": "(CH3)2NNH2* → N(CH3)2* + NH2*", "face": "Ru(0001)", "about": "Part of a network of reactions for the thermal atomic layer deposition of Ru on itself. The slab was cut from the crystal at rev-vdW-DF2's lattice (a = 2.711, c = 4.276 Å), and is 6.4 Å thick, with its lowest 50% of atoms held. In rev-vdW-DF2's tests of this slab with Cl, CO and an adatom, a finer k-mesh than the energies' moved an energy of adsorption by up to 0.01 eV (0.5%), a wider cell (where the site was the same) by 0.01 eV (0.6%), and more held layers by 0.07 eV (3.3%), where the percentages are of those energies' mean size.", "method": "Plane-wave PAW DFT in our DFT code. rev-vdW-DF2 made the structures and vibrations, from starts that learned potentials proposed, and r²SCAN+rVV10, optB88-vdW and RPBE are single points on those structures. optB88-vdW is close kin to rev-vdW-DF2, so their agreement shows little, and RPBE has no dispersion, so it binds large fragments too weakly. A star marks what is adsorbed. Each fragment is alone in its cell on a clean face, where a film that grows is crowded and rough. Energies are electronic, with no zero-point energy unless they say so. The slab is Ru64, with its lowest 32 atoms held, in a cell of 1.02 nm² by 22.5 Å, with a dipole correction. Its k-mesh is 2×2 shifted for structures and 3×3 shifted for energies, which are extrapolated from a Gaussian smearing of 0.2 eV. Each energy had a search for lower electronic states. rev-vdW-DF2's also tested for a magnet, and the other methods have spin only where it found one. Wavenumbers are with the slab held still, so by the reduced mass the stretch of a bond to one of its atoms is too low, by up to about half where that atom is much the lighter. Reactants and products are each at their lowest found, and apart, from runs that aren't among those timed here. Free molecules and solids were relaxed in rev-vdW-DF2 too, in cells and meshes of their own, and each method has one cutoff for them and the slab. Atoms count as bonded within 1.22 times the sum of their covalent radii plus 0.1 Å, and hollows of different stacking aren't told apart.", "search": "The learned potential PET-MAD began 18 scans and 40 guesses with the bonds half made, and refined the lowest, which it also tried at 24 other places. Another learned potential climbed from 32 copies of the lowest tops. DFT tried 2 of the lowest paths, and a lower one may exist. Moves between sites and conformers are taken to be faster than the step. One calculator jumped between all these structures, which is the likely cause of any warning on its trajectory's energy.", "known_errors": ["Against 15 barriers of small molecules on Ru, Rh, Ir and NiAl, derived from measurements (three are those of functionals that match molecular beams, one of them RPBE), the mean absolute error was 0.41 eV (46% of the mean size) in rev-vdW-DF2, 0.50 (55%) in r²SCAN+rVV10, 0.35 (39%) in optB88-vdW and 0.16 (18%) in RPBE. On average rev-vdW-DF2 put the 7 from the gas 0.56 eV (77%) too low, the 5 splittings on the surface 0.29 eV (31%) too low and the 3 recombinations 0.28 eV (22%) too high. In rev-vdW-DF2, 29 differences between them of over 0.2 eV (0.87 on average) were 58% off, and 86% had the right sign. So rev-vdW-DF2 missed our pass mark (0.2 eV and 25%, with differences under 50% off and 85% right in sign). RPBE met it. Trends between faces are barely tested. No measured case had a halogen, a precursor or a large ligand, or was on Mo or a silicide.", "A random 162 steps were searched again on PET-MAD alone, about three times as hard and from another seed. In rev-vdW-DF2 its top was over 0.1 eV lower (about 14% of a typical barrier) in 24, and that much higher in 11. Only 10 of the lower ones were converged saddles that lead to the products, and those were at most 0.5 eV lower.", "As a test of the program alone, VASP made r²SCAN+rVV10 single points on the same structures for 1099 steps of smaller fragments without spin. Its barriers differed from our DFT code's by a mean 0.004 eV (0.6% of their mean size), and by at most 0.03."], "outcome": "The top is a saddle that was converged on DFT's forces, with a negative curvature along its mode. DFT relaxations from its two sides gave the structures before and after it. Those could stop at 0.05 eV/Å, so either may be a shelf and no true minimum.", "top_above_the_reactants_eV": {"rev-vdW-DF2": 0.34, "r²SCAN+rVV10": 0.44, "optB88-vdW": 0.3, "RPBE": 0.34, "range": "0.14 eV, 39% of their mean size (0.14 eV without RPBE)"}, "top_above_the_free_molecule_eV": {"rev-vdW-DF2": -1.47, "r²SCAN+rVV10": -1.63, "optB88-vdW": -1.51, "RPBE": -0.15, "range": "1.48 eV, 124% of their mean size (0.16 eV without RPBE)", "signs": "agree"}, "reaction_energy_eV": {"rev-vdW-DF2": -1.45, "r²SCAN+rVV10": -1.55, "optB88-vdW": -1.44, "RPBE": -1.33, "range": "0.22 eV, 15% of their mean size (0.11 eV without RPBE)", "signs": "agree"}, "rates": {"about": "By transition-state theory, at kT/h over the highest in free energy of the top and the two sides, with no tunnelling, diffusion or count of equivalent paths. Where two fragments meet, a constant is per site, and is to be multiplied by both coverages. The adsorbate's atoms vibrate harmonically on a rigid slab, with imaginary modes and those under 50 cm⁻¹ raised to that, which understates the entropy of what is loosely bound.", "°C": [200, 300, 400], "forward": {"rev-vdW-DF2_zero_point_change_to_the_top_eV": -0.11, "rev-vdW-DF2_prefactor_over_the_top_at_300_°C_per_s": "7.2e+12", "log10_rate_constant_per_s": {"rev-vdW-DF2": [10.3, 10.8, 11.2], "r²SCAN+rVV10": [9.3, 10.0, 10.5], "optB88-vdW": [10.8, 11.2, 11.5], "RPBE": [10.3, 10.8, 11.2], "range": [1.5, 1.2, 1.0], "range_without_RPBE": [1.5, 1.2, 1.0]}}, "backward": {"rev-vdW-DF2_zero_point_change_to_the_top_eV": 0.02, "rev-vdW-DF2_prefactor_over_the_top_at_300_°C_per_s": "7.1e+12", "log10_rate_constant_per_s": {"rev-vdW-DF2": [-6.5, -3.1, -0.7], "r²SCAN+rVV10": [-8.6, -4.8, -2.2], "optB88-vdW": [-5.8, -2.6, -0.3], "RPBE": [-5.2, -2.0, 0.2], "range": [3.4, 2.8, 2.4], "range_without_RPBE": [2.8, 2.2, 1.9]}}, "from_the_gas": {"about": "Of an ideal gas that is trapped at every collision, and then either leaves or takes this step, on 15 sites a nm².", "collisions_per_site_and_s_at_10_Pa": [10000.0, 9500.0, 8700.0], "log10_chance_per_collision": {"rev-vdW-DF2": [0.0, 0.0, 0.0], "r²SCAN+rVV10": [0.0, 0.0, 0.0], "optB88-vdW": [0.0, 0.0, 0.0], "RPBE": [-3.2, -3.4, -3.5], "range": [3.2, 3.4, 3.5], "range_without_RPBE": [0.0, 0.0, 0.0]}}}, "in_rev-vdW-DF2": {"apart": {"(CH3)2NNH2*": "N to 1 Ru (×2)", "N(CH3)2*": "N to 2 Ru", "NH2*": "N to 2 Ru"}, "along_the_path": {"before": {"eV_against_the_top_on_the_structures_mesh": -0.35, "parting_N5–N10_Å": 1.49, "bonded": "N to 1 Ru (×2)"}, "top": {"eV_against_the_top_on_the_structures_mesh": 0.0, "parting_N5–N10_Å": 1.93, "bonded": "N to 1 Ru (×2)"}, "after": {"eV_against_the_top_on_the_structures_mesh": -1.73, "parting_N5–N10_Å": 5.42, "bonded": "N to 2 Ru (×2)"}}, "at_the_top": {"bonds_to_the_slab_Å": {"N5–Ru(s)": [2.11], "N10–Ru(s)": [2.02]}, "own_bonds_Å": {"C1–N5": 1.46, "N5–C6": 1.46}, "bader_charge_e": -0.11, "bader_charges_e": {"C1": 0.3, "N5": -0.76, "C6": 0.3, "N10": -0.81}, "work_function_eV": {"clean": 5.3, "with_it": 3.95}, "d_band_centre_of_the_bonded_atoms_when_clean_eV": -1.46, "largest_move_of_a_slab_atom_Å": 0.11, "wavenumbers_cm-1": "341i 69 105 132 215 215 266 281 309 340 472 500 576 767 840 872 991 1051 1094 1134 1175 1367 1385 1392 1410 1413 1426 1448 2856 2869 2926 2938 2956 2962 3310 3423", "structure_Å": "C1 0.00 0.00 2.94; H2 -0.97 -0.07 2.43; H3 -0.14 0.39 3.97; H4 0.41 -1.02 3.00; N5 0.92 0.85 2.18; C6 2.10 1.18 2.98; H7 2.69 1.96 2.48; H8 1.81 1.51 3.99; H9 2.74 0.29 3.06; N10 -0.02 2.53 2.06; H11 0.60 3.14 2.60; H12 -0.87 2.33 2.61; Ru(s) 1.12 0.53 0.11; Ru(s) -0.21 2.84 0.08"}}, "notes": ["No barrier was sought between the gas and its adsorbed state."], "run_times": ["a search for a fragment's poses with the learned potential PET-MAD (76 atoms): 376 s on 16 vCPUs (AMD EPYC).", "a search for a step's saddles with the learned potential PET-MAD (76 atoms): 969 s on 16 vCPUs (AMD EPYC).", "rev-vdW-DF2 search for a saddle and its ends in our DFT code, with the learned potential PET-MAD choosing the steps (76 atoms): 760 s on 16 vCPUs (AMD EPYC).", "rev-vdW-DF2 relaxation of a slab in our DFT code (64 atoms): 29 s on 16 vCPUs (AMD EPYC).", "rev-vdW-DF2 single point on a slab in our DFT code, with a search for lower electronic states, 3 runs (64 to 76 atoms): 16 to 310 s each on 16 vCPUs (AMD EPYC).", "r²SCAN+rVV10 single point on a slab in our DFT code, with a search for lower electronic states, 2 runs (64 to 76 atoms): 130 to 186 s each on 16 vCPUs (AMD EPYC).", "optB88-vdW single point on a slab in our DFT code, with a search for lower electronic states, 2 runs (64 to 76 atoms): 32 to 93 s each on 16 vCPUs (AMD EPYC).", "RPBE single point on a slab in our DFT code, with a search for lower electronic states, 2 runs (64 to 76 atoms): 24 to 55 s each on 16 vCPUs (AMD EPYC).", "searches for saddles and their ends with a learned potential, and not DFT (76 atoms): 13 s on one shared H100.", "rev-vdW-DF2 force constants of an adsorbate by finite differences in our DFT code, 2 runs (76 atoms): 768 to 941 s each on 16 vCPUs (AMD EPYC)."]}